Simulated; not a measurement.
{"series": "CCHCH2CCCHCHC*, on the clean faces of conductors", "what_changes": "the face", "about": "These values are gathered from the members' own records, and the series may have further members that aren't given here. A pair of members is compared in the methods that have both. The methods disagree on it if two put it in opposite orders, each by more than any stated margin, and it's otherwise too close to tell if one is within that margin. Signs are counted likewise. A percentage is null where the mean size is within the margin. Agreement between methods doesn't show that they're right.", "quantities": [{"quantity": "the energy of 8 CH4(g) → CCHCH2CCCHCHC* + 13.5 H2(g), in eV", "methods_and_checks": ["Plane-wave PAW DFT. rev-vdW-DF2 made the structures and vibrations, from starts that learned potentials proposed, and r²SCAN+rVV10, optB88-vdW and RPBE are single points on those structures. optB88-vdW is close kin to rev-vdW-DF2, so their agreement shows little, and RPBE has no dispersion, so it binds large fragments too weakly. A star marks what is adsorbed. Each fragment is alone in its cell on a clean face, where a film that grows is crowded and rough. Energies are electronic, with no zero-point energy unless they say so. Against 9 binding energies of H, O and small molecules on Ru, Rh and Ir, derived from measurements, the mean absolute error was 0.33 eV (29% of the mean size) in rev-vdW-DF2, 0.49 (43%) in r²SCAN+rVV10, 0.33 (29%) in optB88-vdW and 0.29 (25%) in RPBE. In rev-vdW-DF2, all of them were too strong. RPBE's error is mostly that of NH₃ and two alkanes, which it binds too weakly or not at all. In rev-vdW-DF2, 7 differences between them of over 0.2 eV (0.61 on average) were 25% off, and 100% had the right sign. So rev-vdW-DF2 missed our pass mark (0.2 eV and 25%, with differences under 50% off and 85% right in sign). Trends between faces are barely tested. No measured case had a halogen, a precursor or a large ligand, or was on Mo or a compound."], "members": [{"member": "Ir(111)", "rev-vdW-DF2": 7.23, "r²SCAN+rVV10": 8.0, "optB88-vdW": 7.45, "RPBE": 9.95}, {"member": "Ir(211)", "rev-vdW-DF2": 7.1, "r²SCAN+rVV10": 7.76, "optB88-vdW": 7.51, "RPBE": 10.21}, {"member": "Rh(211)", "rev-vdW-DF2": 7.22, "r²SCAN+rVV10": 7.98, "optB88-vdW": 7.53, "RPBE": 10.42}], "agreement": {"margin": 0.05, "all methods but RPBE": {"on_each_member's_sign": {"agree": 3, "disagree": 0}, "on_each_pair's_order": {"agree": 0, "disagree": 1, "too_close_to_tell": 2}}, "all methods": {"on_each_member's_sign": {"agree": 3, "disagree": 0}, "on_each_pair's_order": {"agree": 0, "disagree": 1, "too_close_to_tell": 2}}, "r²SCAN+rVV10 against rev-vdW-DF2": {"on_each_member's_sign": {"agree": 3, "disagree": 0}, "on_each_pair's_order": {"agree": 2, "disagree": 0, "too_close_to_tell": 1}, "mean_difference": 0.73, "mean_absolute_difference_as_percent_of_the_mean_size": 10.2, "mean_absolute_difference_in_changes_between_members_as_percent_of_their_mean_size": 84.6}, "optB88-vdW against rev-vdW-DF2": {"on_each_member's_sign": {"agree": 3, "disagree": 0}, "on_each_pair's_order": {"agree": 0, "disagree": 1, "too_close_to_tell": 2}, "mean_difference": 0.313, "mean_absolute_difference_as_percent_of_the_mean_size": 4.4, "mean_absolute_difference_in_changes_between_members_as_percent_of_their_mean_size": 146.2}, "RPBE against rev-vdW-DF2": {"on_each_member's_sign": {"agree": 3, "disagree": 0}, "on_each_pair's_order": {"agree": 1, "disagree": 1, "too_close_to_tell": 1}, "mean_difference": 3.01, "mean_absolute_difference_as_percent_of_the_mean_size": 41.9, "mean_absolute_difference_in_changes_between_members_as_percent_of_their_mean_size": 369.2}}}]}